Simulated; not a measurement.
{"formula": "PuCdPN", "space_group": "R-3m", "property": "plasma frequency and Fermi velocity", "method": {"name": "r²SCAN", "program": "The DFT code and BoltzTraP2 26.3.1", "known_error": "In our tests on 28 metals, its plasma frequencies missed the measured ones by 13% in the median and were mostly too high, most of all in the magnets Fe and FeSn, at 1.7 and 2.6 times the measured."}, "notes": ["BoltzTraP2 interpolated the bands from 1500 irreducible k-points. The sums over the Fermi surface are at 300 K, without spin–orbit coupling. The plasma frequency is Drude's, unscreened. All electrons are taken to have one mean free path λ, which isn't calculated. Correlations that make electrons heavier are left out.", "In reality an actinide's 5f bands are much changed by spin–orbit coupling and by correlation, which are left out, so these figures are only a rough guide wherever those bands reach the Fermi level.", "These are the figures of the magnetic order that is given, and can change much with that order.", "The remaining notes are on the crystal's structure and ground state.", "A partly filled 5f shell has several states in r²SCAN, and a calculation can end in one that is up to 0.1 eV per atom above the lowest, with another gap and another ranking of the magnetic orders. In our tests, r²SCAN's volumes for metals with moments on plutonium ran from 6% too small to 10% too large.", "The ground state's moments on plutonium are the spins alone, without the orbital moments that spin–orbit coupling brings. The real moments on plutonium, and their order, may be quite different, and in many such metals they vanish.", "DFT can miss strong correlation in the 5f bands of plutonium, so the real states at the Fermi level may be quite different.", "r²SCAN can give a metal moments that are too large, or that the real one lacks, and can choose the wrong order."], "caution": "Some of these results are doubtful; see the notes after them.", "values": {"plasma_frequency_eV": 0.66, "rms_fermi_velocity_1e5_m_per_s": 1.31, "resistivity_times_mean_free_path_1e-16_ohm_m2": 184, "lowest_plasma_frequency_eV": 0.12, "highest_plasma_frequency_eV": 0.81, "resistivity_times_mean_free_path_along_best_axis_1e-16_ohm_m2": 126, "resistivity_times_mean_free_path_along_worst_axis_1e-16_ohm_m2": null}, "structure": {"cell": {"a": 4.073, "c": 31.084}, "sites": [["Pu", "6c", 0, 0, 0.1237], ["Cd", "6c", 0, 0, 0.3013], ["P", "6c", 0, 0, 0.3944], ["N", "6c", 0, 0, 0.1927]], "relaxed_in": "r²SCAN", "starting_structure": "a calculated one from the Alexandria database"}, "ground_state": {"method": "r²SCAN", "program": "dft", "energy_above_hull_meV_per_atom": 121, "magnetic_order": "antiferromagnetic"}, "notes_on_the_results": {"notes": ["The plasma frequency is 0.81 eV in the ab plane and 0.12 along c, with a root mean square of 0.66. On their own k-mesh, these sums have 0.18 states per eV and atom at the Fermi level.", "The resistivity times λ is 126 × 10⁻¹⁶ Ω m² in the ab plane and 2400 along c, with a harmonic mean of 184. A product of over 999 isn't given as a value, since it is only rough, and the k-mesh's noise can make it far too low.", "A plasma frequency under 0.2 eV may be mostly the k-mesh's noise.", "In this method it has few carriers, whose number rests on a slight overlap of the bands, so these figures are only rough.", "The remaining notes are on the crystal's structure and ground state.", "Against the structure on which the magnetic orders were first compared, the lowest one's relaxation strains the crystal by up to 2.1% and shifts atoms by up to 0.05 Å.", "The ground state's bands, in r²SCAN, touch or overlap only slightly, and that functional can close a real gap."]}, "run_times": {"this_property": ["r²SCAN single point with band energies, 11 runs (16 atoms, 361 k-points, spin-polarised): from 43 s (bands at 33 k-points) to 4.7 min (bands at 500 k-points) on 16 vCPUs (Intel Xeon), summing to 29 min.", "BoltzTraP2, band interpolation and Boltzmann transport, 5 runs (16 atoms, 18 bands): from 4 s (33 irreducible k-points) to 17 s (1,500 irreducible k-points) on 4 vCPUs (Intel Xeon), summing to 34 s.", "Together these used 7.8 vCPU-hours."]}}